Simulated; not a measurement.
{"formula": "Ba2Ni2Zn", "space_group": "C2/m", "property": "relaxed structure and formation energy", "method": {"name": "r²SCAN+rVV10", "program": "dft", "known_error": "On layered crystals in our tests, it missed measured formation enthalpies by 0.08 eV per atom and volumes by 1.9% on average. Its competing phases and elements may have used any of our builds. Put on one zero, their energies agreed within 0.13 meV per atom in nine of ten, but about one magnetic run in fifty ended in another state."}, "notes": ["A learned potential took the relaxation's first steps, and DFT finished it. No distortion of lower symmetry was looked for, except any that an order of spins or orbitals brings, so the crystal may be unstable against one.", "In our tests the cohesive energies of 22 transition metals missed by 0.4 eV per atom on average, and a compound carries its elements' errors in proportion.", "The states at the Fermi level are averaged over about 0.1 eV."], "caution": "Some of these results are doubtful; see the notes after them.", "structure": {"cell": {"a": 7.312, "b": 4.234, "c": 9.72, "beta": 109.36}, "sites": [["Ba", "4i", 0.2134, 0, 0.7227], ["Ni", "4i", 0.348, 0, 0.0334], ["Zn", "2a", 0, 0, 0]], "relaxed_in": "r²SCAN+rVV10", "before_relaxation": {"source": "a calculated one from the Alexandria database", "space_group": "R-3m", "cell": {"a": 4.292, "c": 28.758}, "sites": [["Ba", "6c", 0, 0, 0.4225], ["Ni", "6c", 0, 0, 0.3206], ["Zn", "3a", 0, 0, 0]]}}, "values": {"formation_energy_eV_per_atom": -0.108, "energy_above_hull_meV_per_atom": null, "cohesive_energy_eV_per_atom": 3.3, "band_gap_eV": 0.0, "states_at_fermi_level_per_eV_per_atom": 0.83, "unenhanced_sommerfeld_coefficient_mJ_per_K2_per_mol_of_atoms": 1.97, "density_g_per_cm3": 5.35, "volume_Å3_per_atom": 28.39, "magnetic_order": "antiferromagnetic", "kind_of_order_is_decided_in_this_method": true, "net_moment_μB_per_formula_unit": 0.0, "dimensions_of_bonding": 2, "is_polar": false, "nearest_neighbours_Å": {"Ni–Zn": 2.46, "Ba–Ni": 2.85}, "neighbours": {"Ba": "4 Ni (1 at 2.85, 1 at 3.30 and 2 at 3.32 Å) and 3 Zn (2 at 3.52 and 1 at 3.53 Å)", "Ni": "3 Zn at 2.46 Å, 3 Ni (1 at 2.51 and 2 at 2.52 Å) and 4 Ba (1 at 2.85, 1 at 3.30 and 2 at 3.32 Å)", "Zn": "6 Ni at 2.46 Å and 6 Ba (4 at 3.52 and 2 at 3.53 Å) [icosahedron]"}, "lowest_mixture_of_other_formulas": [{"formula": "NiZn", "space_group": "P4/mmm", "share_of_atoms": 0.4, "formation_energy_eV_per_atom": -0.259, "structure_is_from": "the Materials Project"}, {"formula": "Ba", "share_of_atoms": 0.4}, {"formula": "Ni", "share_of_atoms": 0.2}], "energy_above_that_mixture_meV_per_atom": null}, "notes_on_the_results": {"notes": ["The hull is built from a list of measured and predicted phases of these elements, in the same method. Most of those were relaxed by a learned potential and then loosely by DFT, which in a few left the potential's cell as it was. Unlike the crystal, the competing phases and elements weren't searched for opposed orders of spins that no one atom holds, which could lower some of them.", "The crystal's relaxation began in space group R-3m with 5 atoms in the primitive cell, and didn't keep that symmetry.", "The strongest bonds, judged by their lengths, form layers, and the shortest contact between those is Ba–Ba at 4.42 Å.", "The formation energy is relative to bcc Ba, ferromagnetic fcc Ni and hcp Zn. The magnetic state that is counted for Ba may not be the lowest in this method, and a lower one would raise the formation energy.", "Another structure of this formula, one from Alexandria in space group R-3m, lies 10 meV per atom above the crystal.", "Each spin is spread over several atoms or lies between them. The spin density's absolute value adds up to 0.76 μB per formula unit, and the moments within atomic spheres, without their signs, to 0.09. The state that counts as parallel spins has a net moment of 0.99 μB per formula unit. DFT often gives a metal weak moments that the real one lacks, so this one's may not be real.", "Against the structure on which the magnetic orders were first compared, the lowest one's relaxation strains the crystal by up to 9.2% and shifts atoms by up to 0.47 Å.", "The Ba–Ba contact of 4.42 Å isn't counted as a bond, but is at most 5% longer than the bonds in Ba metal, so the crystal's bonding may well be three-dimensional after all."]}, "run_times": {"relaxation_and_ground_state": ["The learned potential PET-OMat, first guess at the structure, which DFT may not use (5 atoms): 8 s on 4 vCPUs (Intel Xeon).", "r²SCAN+rVV10 single point, 24 runs: from 7 s (10 atoms, 64 k-points, spin-polarised, light settings) to 4.8 min (10 atoms, 392 k-points, spin-polarised) on 4 vCPUs, summing to 20 min.", "r²SCAN+rVV10 single point, 3 runs (10 atoms, spin-polarised): from 12 s (196 k-points, light settings) to 1.9 min (968 k-points) on 16 vCPUs, summing to 3.9 min.", "r²SCAN+rVV10 relaxation, 4 runs: from 10 s (5 atoms, 338 k-points, 6 steps) to 3.6 min (10 atoms, 144 k-points, spin-polarised, 7 steps) on 4 vCPUs, summing to 4.6 min.", "r²SCAN+rVV10 relaxation (10 atoms, 392 k-points, spin-polarised, 9 steps): 3.4 min on 16 vCPUs (Intel Xeon).", "r²SCAN+rVV10 single point with band energies (10 atoms, 392 k-points, bands at 236 k-points, spin-polarised): 2.6 min on 16 vCPUs (Intel Xeon).", "Together these used 4.3 vCPU-hours."]}}